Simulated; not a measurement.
{"formula": "Y3Zn2Ga7", "space_group": "Cmmm", "property": "electric field gradients and quadrupole couplings", "method": {"name": "r²SCAN", "program": "dft", "known_error": "In our tests on 74 crystals, 83 quadrupole couplings of various elements lay typically 10% from the measured ones, and within 25% four times in five, though small ones can be far off."}, "notes": ["The gradients are for atoms at rest. Vzz is the tensor's principal value of largest size. A coupling is the size of eQVzz/h, for the isotope's tabulated quadrupole moment Q (Stone, IAEA, INDC(NDS)-0833, 2021). A site's number counts its element's sites in the structure's order."], "caution": "Some of these results are doubtful; see the notes after them.", "values": {"sites": {"Y1": {"Vzz_1e21_V_per_m2": 1.74, "asymmetry": 0.15}, "Y2": {"Vzz_1e21_V_per_m2": -0.77, "asymmetry": 0.35}, "Zn": {"Vzz_1e21_V_per_m2": -0.46, "asymmetry": 0.9, "isotope": "67Zn", "quadrupole_coupling_size_MHz": 1.35, "highest_NQR_line_MHz": 0.362}, "Ga1": {"Vzz_1e21_V_per_m2": 6.81, "asymmetry": 0.01, "Vzz_axis": "along b", "isotope": "69Ga", "quadrupole_coupling_size_MHz": 28.1, "highest_NQR_line_MHz": 14.1}, "Ga2": {"Vzz_1e21_V_per_m2": 0.67, "asymmetry": 0.46, "Vzz_axis": "along b (towards a neighbouring Zn)", "isotope": "69Ga", "quadrupole_coupling_size_MHz": 2.78, "highest_NQR_line_MHz": 1.44}, "Ga3": {"Vzz_1e21_V_per_m2": 6.83, "asymmetry": 0.55, "Vzz_axis": "along c", "isotope": "69Ga", "quadrupole_coupling_size_MHz": 28.3, "highest_NQR_line_MHz": 14.8}, "Ga4": {"Vzz_1e21_V_per_m2": 6.89, "asymmetry": 0.59, "Vzz_axis": "along a", "isotope": "69Ga", "quadrupole_coupling_size_MHz": 28.5, "highest_NQR_line_MHz": 15.0}}}, "structure": {"cell": {"a": 4.165, "b": 26.578, "c": 4.153}, "sites": [["Y", "2a", 0, 0, 0], ["Y", "4j", 0, 0.3156, 0.5], ["Zn", "4i", 0, 0.1365, 0], ["Ga", "2c", 0.5, 0, 0.5], ["Ga", "4i", 0, 0.2267, 0], ["Ga", "4i", 0, 0.4162, 0], ["Ga", "4j", 0, 0.0832, 0.5]], "relaxed_in": "r²SCAN", "starting_structure": "a calculated one from the Alexandria database"}, "ground_state": {"method": "r²SCAN", "program": "dft", "energy_above_hull_meV_per_atom": 63, "magnetic_order": "none"}, "notes_on_the_results": {"notes": ["At Ga2, a coarser mesh of k-points changes the gradient by 10%.", "By Löwdin's projections, Ga1's p orbital along the axis of Vzz holds 0.53 electrons, and the two across it 0.69 each on average; Ga3's p orbital along the axis of Vzz holds 0.65 electrons, and the two across it 0.87 each on average; Ga4's p orbital along the axis of Vzz holds 0.64 electrons, and the two across it 0.87 each on average. These counts move charge from anions to cations, so they compare only between sites with like neighbours, and to about 0.03 electron. In our tests such counts followed large changes of a gradient, but not always those of about 10%.", "At Y1, Y2 and Zn, a coarser mesh of k-points may change the gradient by up to a quarter, or by 0.04 × 10²¹ V/m² where it is small.", "Where the asymmetry is near 1, Vzz's sign and axis say little."]}, "run_times": {"this_property": ["r²SCAN single point with electric field gradients (12 atoms, 832 k-points): 24 s on 16 vCPUs (AMD EPYC).", "r²SCAN single point with electric field gradients (12 atoms, 384 k-points): 39 s on 4 vCPUs (AMD EPYC).", "r²SCAN single point (12 atoms, 480 k-points): 17 s on 16 vCPUs (AMD EPYC).", "Together these used 14 vCPU-minutes."]}}